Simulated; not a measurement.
{"series": "surface segregation, as the crystal changes (dopant: In; face: (110); cover: Cl)", "what_changes": "the crystal", "about": "These values are gathered from the members' own records, and the series may have further members that aren't given here. A pair of members is compared in the methods that have both. The methods disagree on it if two put it in opposite orders, each by more than any stated margin, and it's otherwise too close to tell if one is within that margin. Signs are counted likewise. A percentage is null where the mean size is within the margin. Agreement between methods doesn't show that they're right.", "quantities": [{"quantity": "the segregation energy from a deep layer to the lowest site in the outermost layer of the atoms that it replaces, with any cover left in place, in eV", "methods_and_checks": ["Plane-wave PAW DFT on slabs in the DFT code, with no zero-point terms. The structures were relaxed with r²SCAN+rVV10, and any other method is a single point on those. This sort of step missed our check against measurements. Against 6 measured segregation enthalpies on Si(001) and Ge(001), r²SCAN+rVV10 was off by 0.29 eV on average (53% of their mean size), and too low in 4. On the same structures the error was 0.30 eV (53%) in HSE06-D3(BJ), 0.26 eV (47%) in rev-vdW-DF2, 0.28 eV (51%) in RPBE. Of 9 differences over 0.3 eV between those cases, r²SCAN+rVV10 had the right sign in 8, and was off by 0.39 eV (72%) on average. The references are all one laboratory's, from growth that may not have reached equilibrium, and no compound was checked. RPBE has no dispersion term, so can put a state that dispersion binds, as it does a large adsorbed molecule, far too high. The methods' agreement is therefore also counted without it. "], "members": [{"member": "Ge", "note": "The program warned of one of its states in HSE06-D3(BJ).", "r²SCAN+rVV10": -0.38, "HSE06-D3(BJ)": -0.3, "rev-vdW-DF2": -0.45, "RPBE": -0.52}, {"member": "Si", "note": "The program warned of one of its states in HSE06-D3(BJ).", "r²SCAN+rVV10": -0.24, "HSE06-D3(BJ)": -0.22, "rev-vdW-DF2": -0.25, "RPBE": -0.31}], "agreement": {"margin": 0.03, "all methods but RPBE": {"on_each_member's_sign": {"agree": 2, "disagree": 0}, "on_each_pair's_order": {"agree": 1, "disagree": 0}}, "all methods": {"on_each_member's_sign": {"agree": 2, "disagree": 0}, "on_each_pair's_order": {"agree": 1, "disagree": 0}}, "HSE06-D3(BJ) against r²SCAN+rVV10": {"on_each_member's_sign": {"agree": 2, "disagree": 0}, "on_each_pair's_order": {"agree": 1, "disagree": 0}, "mean_difference": 0.05, "mean_absolute_difference_as_percent_of_the_mean_size": 16.1, "mean_absolute_difference_in_changes_between_members_as_percent_of_their_mean_size": 42.9}, "rev-vdW-DF2 against r²SCAN+rVV10": {"on_each_member's_sign": {"agree": 2, "disagree": 0}, "on_each_pair's_order": {"agree": 1, "disagree": 0}, "mean_difference": -0.04, "mean_absolute_difference_as_percent_of_the_mean_size": 12.9, "mean_absolute_difference_in_changes_between_members_as_percent_of_their_mean_size": 42.9}, "RPBE against r²SCAN+rVV10": {"on_each_member's_sign": {"agree": 2, "disagree": 0}, "on_each_pair's_order": {"agree": 1, "disagree": 0}, "mean_difference": -0.105, "mean_absolute_difference_as_percent_of_the_mean_size": 33.9, "mean_absolute_difference_in_changes_between_members_as_percent_of_their_mean_size": 50.0}}}, {"quantity": "the segregation energy from a deep layer to the lowest site in the second outermost layer of the atoms that it replaces, with any cover left in place, in eV", "methods_and_checks": ["Plane-wave PAW DFT on slabs in the DFT code, with no zero-point terms. The structures were relaxed with r²SCAN+rVV10, and any other method is a single point on those. This sort of step missed our check against measurements. Against 6 measured segregation enthalpies on Si(001) and Ge(001), r²SCAN+rVV10 was off by 0.29 eV on average (53% of their mean size), and too low in 4. On the same structures the error was 0.30 eV (53%) in HSE06-D3(BJ), 0.26 eV (47%) in rev-vdW-DF2, 0.28 eV (51%) in RPBE. Of 9 differences over 0.3 eV between those cases, r²SCAN+rVV10 had the right sign in 8, and was off by 0.39 eV (72%) on average. The references are all one laboratory's, from growth that may not have reached equilibrium, and no compound was checked. RPBE has no dispersion term, so can put a state that dispersion binds, as it does a large adsorbed molecule, far too high. The methods' agreement is therefore also counted without it. "], "members": [{"member": "Ge", "r²SCAN+rVV10": -0.07, "HSE06-D3(BJ)": -0.02, "rev-vdW-DF2": -0.13, "RPBE": -0.12}, {"member": "Si", "note": "The program warned of one of its states in HSE06-D3(BJ).", "r²SCAN+rVV10": -0.06, "HSE06-D3(BJ)": -0.01, "rev-vdW-DF2": -0.1, "RPBE": -0.08}], "agreement": {"margin": 0.03, "all methods but RPBE": {"on_each_member's_sign": {"agree": 0, "disagree": 0, "too_close_to_tell": 2}, "on_each_pair's_order": {"agree": 0, "disagree": 0, "too_close_to_tell": 1}}, "all methods": {"on_each_member's_sign": {"agree": 0, "disagree": 0, "too_close_to_tell": 2}, "on_each_pair's_order": {"agree": 0, "disagree": 0, "too_close_to_tell": 1}}, "HSE06-D3(BJ) against r²SCAN+rVV10": {"on_each_member's_sign": {"agree": 0, "disagree": 0, "too_close_to_tell": 2}, "on_each_pair's_order": {"agree": 0, "disagree": 0, "too_close_to_tell": 1}, "mean_difference": 0.05, "mean_absolute_difference_as_percent_of_the_mean_size": 76.9, "mean_absolute_difference_in_changes_between_members_as_percent_of_their_mean_size": null}, "rev-vdW-DF2 against r²SCAN+rVV10": {"on_each_member's_sign": {"agree": 2, "disagree": 0}, "on_each_pair's_order": {"agree": 0, "disagree": 0, "too_close_to_tell": 1}, "mean_difference": -0.05, "mean_absolute_difference_as_percent_of_the_mean_size": 76.9, "mean_absolute_difference_in_changes_between_members_as_percent_of_their_mean_size": null}, "RPBE against r²SCAN+rVV10": {"on_each_member's_sign": {"agree": 2, "disagree": 0}, "on_each_pair's_order": {"agree": 0, "disagree": 0, "too_close_to_tell": 1}, "mean_difference": -0.035, "mean_absolute_difference_as_percent_of_the_mean_size": 53.8, "mean_absolute_difference_in_changes_between_members_as_percent_of_their_mean_size": null}}}, {"quantity": "the segregation energy from a deep layer to a bare top site, whose covering atom goes to the gas as half a molecule, in eV", "methods_and_checks": ["Plane-wave PAW DFT on slabs in the DFT code, with no zero-point terms. The structures were relaxed with r²SCAN+rVV10, and any other method is a single point on those. This sort of step missed our check against measurements. Against 6 measured segregation enthalpies on Si(001) and Ge(001), r²SCAN+rVV10 was off by 0.29 eV on average (53% of their mean size), and too low in 4. On the same structures the error was 0.30 eV (53%) in HSE06-D3(BJ), 0.26 eV (47%) in rev-vdW-DF2, 0.28 eV (51%) in RPBE. Of 9 differences over 0.3 eV between those cases, r²SCAN+rVV10 had the right sign in 8, and was off by 0.39 eV (72%) on average. The references are all one laboratory's, from growth that may not have reached equilibrium, and no compound was checked. RPBE has no dispersion term, so can put a state that dispersion binds, as it does a large adsorbed molecule, far too high. The methods' agreement is therefore also counted without it. "], "members": [{"member": "Ge", "r²SCAN+rVV10": 0.93, "HSE06-D3(BJ)": 0.76, "rev-vdW-DF2": 0.73, "RPBE": 0.28}, {"member": "Si", "note": "The program warned of one of its states in HSE06-D3(BJ).", "r²SCAN+rVV10": 0.98, "HSE06-D3(BJ)": 0.74, "rev-vdW-DF2": 0.83, "RPBE": 0.27}], "agreement": {"margin": 0.03, "all methods but RPBE": {"on_each_member's_sign": {"agree": 2, "disagree": 0}, "on_each_pair's_order": {"agree": 0, "disagree": 0, "too_close_to_tell": 1}}, "all methods": {"on_each_member's_sign": {"agree": 2, "disagree": 0}, "on_each_pair's_order": {"agree": 0, "disagree": 0, "too_close_to_tell": 1}}, "HSE06-D3(BJ) against r²SCAN+rVV10": {"on_each_member's_sign": {"agree": 2, "disagree": 0}, "on_each_pair's_order": {"agree": 0, "disagree": 0, "too_close_to_tell": 1}, "mean_difference": -0.205, "mean_absolute_difference_as_percent_of_the_mean_size": 21.5, "mean_absolute_difference_in_changes_between_members_as_percent_of_their_mean_size": 140.0}, "rev-vdW-DF2 against r²SCAN+rVV10": {"on_each_member's_sign": {"agree": 2, "disagree": 0}, "on_each_pair's_order": {"agree": 1, "disagree": 0}, "mean_difference": -0.175, "mean_absolute_difference_as_percent_of_the_mean_size": 18.3, "mean_absolute_difference_in_changes_between_members_as_percent_of_their_mean_size": 100.0}, "RPBE against r²SCAN+rVV10": {"on_each_member's_sign": {"agree": 2, "disagree": 0}, "on_each_pair's_order": {"agree": 0, "disagree": 0, "too_close_to_tell": 1}, "mean_difference": -0.68, "mean_absolute_difference_as_percent_of_the_mean_size": 71.2, "mean_absolute_difference_in_changes_between_members_as_percent_of_their_mean_size": 120.0}}}]}